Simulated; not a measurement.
{"material": "amorphous SiO₂/largely crystalline HfO₂ with an oxide layer of 75% Sr and 25% Ba", "family": "dipole layers between amorphous silica and largely crystalline hafnia", "design": {"dopant": "Ba", "codopant": "Sr", "share": 75}, "added_cations_1e14_per_cm2": {"Ba": 1.81, "Sr": 5.44}, "method": "Learned potentials made this structure. NEP89 quenched the two films, and PET-MAD relaxed them, and then, with every mass set to 25 u, melted the middle of the stack at 5000 K, held it at 3200 K for 4.5 ps, cooled it to 1400 K in 9 ps and then to 100 K, and relaxed it. r²SCAN at 500 eV (PAW, Γ point, dipole correction) then relaxed it for up to 12 steps, towards 0.12 eV/Å. Atoms tagged 0 stayed where the potentials put them, and those tagged 2 moved as one body. The undoped stacks' and crystalline oxides' values were calculated beforehand in the DFT code, with the same PAW files. A threshold shift is the vacuum step of a blank, which is the same stack with a layer of HfO₂, less this stack's.", "check_against_measurements": "This method missed its check: for six elements, differences between mean shifts were 0.32 V off, where 0.25 was allowed and predicting no change gives 0.44. That supports a large change's direction, and not its size. The other quantities are unchecked. No measured shift was compared for Ba. Measured with Sr alone, in other stacks: the most negative of five caps of unknown dose (Kirsch et al., Applied Physics Letters, 2008), whose shifts were 0.25 to 0.6 V in size (Sivasubramani et al., VLSI Symposium 2007).", "limits": "There is no silicon channel, gate metal or fixed charge, and the layer was put at the interface by hand. The potentials have no explicit long-range electrostatics. PET-MAD's energies favour large dipoles more than r²SCAN's do, so it probably exaggerates differences between layers. The slab's free faces can set its gap. The melt's height is fixed by an assumed volume for each oxide, which the added thickness mostly repeats.", "note": "This is one small glass. Its step scatters from glass to glass by 0.6 to 1.2 V, depending on the layer, so only the mean of many is a prediction. A state's shares are as the DFT code divides it among the atoms, and another division would give other shares.", "zero_of_the_shifts": "The blank only adds HfO₂ to HfO₂, which should shift nothing, yet its vacuum step lies 0.26 ± 0.05 V from that of the stack with no layer, for an unknown cause. So the zero of these shifts is unsure by about that much, and those from the blank were mostly more negative than the measured ones.", "threshold_shift_of_all_cells_V": {"mean": -1.08, "standard_error": 0.088, "cells": 127, "mean_from_the_stack_with_no_layer": -0.823}, "r2SCAN": {"vacuum_step_hafnia_less_silica_eV": -0.774, "slab_gap_eV": 4.272, "highest_filled_state_shares": {"O": 0.95, "Si": 0.05, "Hf": 0.0, "Ba": 0.0, "Sr": 0.0}, "lowest_empty_state_shares": {"O": 0.55, "Si": 0.07, "Hf": 0.28, "Ba": 0.02, "Sr": 0.07}, "threshold_shift_V": -0.775, "largest_force_left_eV_per_angstrom": 0.087, "dopants": {"Ba": {"effective_coordination_number": 6.33, "oxygen_bond_angstrom": 2.811, "share_of_its_oxygens_on_Si": 0.93, "share_of_its_oxygens_on_Hf": 0.27}, "Sr": {"effective_coordination_number": 5.28, "oxygen_bond_angstrom": 2.513, "share_of_its_oxygens_on_Si": 0.78, "share_of_its_oxygens_on_Hf": 0.41}}, "Si_O_Si_bridges": 39, "oxygens_on_one_Si": 18, "O_O_bonds": 0}, "structure_from_the_learned_potentials": {"cell_angstrom": [10.5, 10.5, 29.0], "elements": "O O Si O O O O O O O Si O O O Si Si O O Si Si O O Si Si O O Si O Si Si O Si Si Si Si Si O Si Si O Si O Si O O O O O Si O O O O O O Si O O O O O O O Si O O Si O O O O O Hf O O Hf O O O O O Hf Hf Hf O Hf O O O O Hf O O O Hf O O Hf Hf O O O O O O O Hf O O O Hf Hf Hf O O O O O O O O Hf O O O Hf Hf Hf O Hf O Hf O O Hf O O O O Hf Hf Hf O O Ba O Sr O Sr Sr O Sr Sr O Ba Sr O O O O", "tags": "0101110100101101000010010111110001110000000001010000111101111101111110002112122122111122222122111122112112122111211221212211211212222112112212211111111111111111", "positions_angstrom": [[8.918, 8.432, 8.218], [9.881, 3.922, 10.986], [9.775, 1.052, 6.984], [9.623, 8.51, 10.966], [7.477, 7.442, 10.212], [3.217, 1.26, 11.392], [4.837, 8.443, 7.816], [8.825, 5.555, 15.761], [6.283, 1.078, 8.432], [0.777, 1.049, 6.397], [5.426, 1.278, 15.802], [5.702, 6.305, 5.387], [1.145, 9.773, 9.571], [5.139, 6.458, 9.843], [7.134, 6.383, 6.259], [10.258, 1.69, 15.872], [3.78, 4.45, 5.132], [2.109, 9.531, 5.272], [1.842, 8.138, 6.113], [5.511, 2.351, 7.786], [4.098, 0.805, 16.715], [2.535, 3.349, 7.086], [4.111, 5.93, 5.783], [8.39, 3.754, 10.32], [6.579, 3.515, 7.563], [8.881, 8.844, 14.097], [0.8, 0.783, 9.543], [0.919, 5.975, 11.345], [10.343, 9.442, 14.478], [8.543, 8.585, 9.787], [4.159, 5.885, 7.407], [8.142, 3.76, 7.285], [2.794, 3.078, 8.655], [1.896, 1.908, 12.097], [1.023, 4.467, 10.865], [10.146, 4.833, 16.316], [8.94, 2.442, 6.684], [2.239, 0.499, 5.97], [9.228, 8.556, 6.627], [8.087, 7.658, 5.858], [5.133, 6.892, 8.25], [8.111, 5.044, 6.26], [3.501, 2.99, 5.821], [4.367, 2.756, 8.855], [4.866, 2.257, 6.312], [1.892, 1.676, 13.661], [2.849, 6.98, 5.464], [7.328, 4.879, 10.869], [3.508, 9.333, 8.145], [3.264, 0.193, 7.251], [6.653, 6.576, 7.802], [2.259, 8.384, 7.682], [7.858, 10.104, 10.015], [1.811, 3.531, 11.943], [6.246, 1.991, 17.074], [4.164, 10.453, 11.164], [0.204, 7.961, 6.17], [1.958, 4.245, 9.5], [0.6, 1.324, 11.157], [6.218, 6.644, 12.391], [3.953, 9.415, 12.373], [1.218, 1.361, 16.502], [8.663, 4.085, 8.796], [6.867, 0.89, 9.94], [3.782, 9.684, 9.73], [9.864, 4.636, 17.944], [6.465, 6.34, 10.85], [1.954, 1.759, 9.01], [10.322, 3.328, 15.565], [9.102, 10.183, 6.375], [2.8, 1.732, 5.039], [9.939, 0.973, 8.604], [10.33, 7.896, 23.534], [4.972, 10.242, 20.142], [0.186, 2.044, 19.126], [6.829, 2.649, 23.537], [4.022, 4.449, 17.939], [1.582, 3.942, 23.909], [3.33, 1.173, 22.147], [5.374, 6.24, 16.09], [10.328, 9.148, 21.951], [3.33, 2.647, 23.535], [5.058, 1.066, 18.567], [10.398, 8.705, 19.88], [8.338, 2.689, 19.772], [8.586, 6.46, 18.502], [8.58, 1.503, 23.961], [3.33, 6.424, 22.149], [6.831, 6.423, 22.149], [8.578, 9.192, 23.909], [8.58, 5.311, 22.436], [8.59, 10.279, 20.388], [10.33, 6.426, 22.145], [1.578, 1.501, 23.959], [1.57, 0.65, 18.429], [1.596, 10.234, 20.302], [2.435, 9.362, 18.021], [10.266, 3.835, 19.804], [3.33, 7.898, 23.536], [5.079, 1.501, 23.96], [3.132, 6.992, 18.196], [8.542, 7.754, 20.073], [10.329, 1.175, 22.148], [5.981, 10.392, 15.161], [5.114, 7.743, 19.612], [5.08, 6.751, 23.961], [5.025, 6.258, 18.002], [6.829, 9.147, 21.952], [10.329, 3.898, 21.954], [6.943, 10.463, 18.442], [6.787, 8.903, 19.772], [8.788, 1.015, 18.811], [6.831, 7.896, 23.536], [10.31, 7.401, 18.158], [0.423, 8.93, 15.87], [5.075, 3.942, 23.909], [8.576, 3.943, 23.911], [1.624, 4.531, 20.113], [6.83, 1.174, 22.149], [8.968, 1.438, 16.812], [8.582, 6.751, 23.961], [5.08, 0.061, 22.436], [1.04, 5.652, 16.108], [3.092, 1.89, 18.997], [3.329, 3.898, 21.951], [3.503, 3.778, 19.722], [6.808, 3.988, 19.892], [1.578, 0.062, 22.433], [5.05, 5.1, 20.31], [5.079, 5.312, 22.436], [5.079, 9.192, 23.909], [8.578, 0.062, 22.436], [6.829, 3.896, 21.953], [0.819, 9.328, 13.221], [3.15, 8.523, 19.784], [1.578, 9.192, 23.907], [8.643, 5.168, 20.258], [7.138, 7.762, 17.949], [3.33, 9.146, 21.952], [10.33, 2.647, 23.537], [1.732, 7.553, 16.798], [1.579, 5.312, 22.436], [1.578, 6.751, 23.961], [5.389, 2.596, 19.775], [9.199, 6.574, 12.771], [6.894, 5.094, 18.229], [2.799, 10.236, 14.695], [1.517, 7.615, 20.309], [5.092, 7.828, 14.185], [1.712, 8.253, 11.179], [2.952, 7.891, 15.351], [7.909, 9.485, 16.296], [9.204, 0.134, 12.137], [9.966, 0.624, 14.635], [2.783, 3.534, 15.468], [6.716, 4.185, 15.917], [5.687, 0.565, 10.992], [10.218, 10.106, 18.384], [5.088, 2.515, 14.832], [7.754, 2.204, 10.499]]}, "structure_after_r2SCAN": {"cell_angstrom": [10.5, 10.5, 29.0], "elements": "O O Si O O O O O O O Si O O O Si Si O O Si Si O O Si Si O O Si O Si Si O Si Si Si Si Si O Si Si O Si O Si O O O O O Si O O O O O O Si O O O O O O O Si O O Si O O O O O Hf O O Hf O O O O O Hf Hf Hf O Hf O O O O Hf O O O Hf O O Hf Hf O O O O O O O Hf O O O Hf Hf Hf O O O O O O O O Hf O O O Hf Hf Hf O Hf O Hf O O Hf O O O O Hf Hf Hf O O Ba O Sr O Sr Sr O Sr Sr O Ba Sr O O O O", "tags": "0101110100101101000010010111110001110000000001010000111101111101111110002112122122111122222122111122112112122111211221212211211212222112112212211111111111111111", "positions_angstrom": [[8.918, 8.432, 8.218], [9.87, 3.849, 10.976], [9.775, 1.052, 6.984], [9.633, 8.468, 10.894], [7.502, 7.326, 10.197], [3.205, 1.211, 11.353], [4.837, 8.443, 7.816], [8.689, 5.302, 15.54], [6.283, 1.078, 8.432], [0.777, 1.049, 6.397], [5.373, 0.965, 15.58], [5.702, 6.305, 5.387], [1.192, 9.762, 9.492], [5.129, 6.421, 9.827], [7.134, 6.383, 6.259], [10.124, 1.44, 15.674], [3.78, 4.45, 5.132], [2.109, 9.531, 5.272], [1.842, 8.138, 6.113], [5.511, 2.351, 7.786], [3.999, 0.499, 16.427], [2.535, 3.349, 7.086], [4.111, 5.93, 5.783], [8.385, 3.681, 10.303], [6.579, 3.515, 7.563], [8.806, 8.64, 13.878], [0.815, 0.76, 9.503], [0.909, 5.895, 11.357], [10.254, 9.238, 14.278], [8.514, 8.518, 9.771], [4.159, 5.885, 7.407], [8.142, 3.76, 7.285], [2.794, 3.078, 8.655], [1.864, 1.811, 12.052], [1.016, 4.396, 10.872], [10.005, 4.538, 16.063], [8.94, 2.442, 6.684], [2.239, 0.499, 5.97], [9.228, 8.556, 6.627], [8.087, 7.658, 5.858], [5.133, 6.892, 8.25], [8.111, 5.044, 6.26], [3.501, 2.99, 5.821], [4.367, 2.756, 8.855], [4.866, 2.257, 6.312], [1.814, 1.5, 13.591], [2.849, 6.98, 5.464], [7.293, 4.772, 10.85], [3.508, 9.333, 8.145], [3.264, 0.193, 7.251], [6.653, 6.576, 7.802], [2.259, 8.384, 7.682], [7.781, 10.015, 9.98], [1.796, 3.439, 11.935], [6.121, 1.68, 16.897], [4.152, 10.403, 11.157], [0.204, 7.961, 6.17], [1.965, 4.229, 9.51], [0.58, 1.266, 11.102], [6.204, 6.527, 12.358], [3.908, 9.33, 12.317], [1.069, 1.106, 16.322], [8.663, 4.085, 8.796], [6.839, 0.836, 9.936], [3.8, 9.667, 9.712], [9.718, 4.271, 17.676], [6.455, 6.25, 10.822], [1.95, 1.76, 8.983], [10.149, 3.053, 15.3], [9.102, 10.183, 6.375], [2.8, 1.732, 5.039], [9.939, 0.973, 8.604], [10.129, 7.418, 23.254], [4.78, 9.795, 19.862], [-0.007, 1.629, 18.925], [6.628, 2.17, 23.256], [3.762, 4.04, 17.702], [1.381, 3.464, 23.628], [3.128, 0.695, 21.866], [5.132, 5.781, 15.85], [10.127, 8.67, 21.67], [3.129, 2.169, 23.254], [4.89, 0.66, 18.307], [10.196, 8.289, 19.593], [8.149, 2.283, 19.529], [8.392, 6.06, 18.218], [8.379, 1.025, 23.68], [3.128, 5.946, 21.868], [6.63, 5.945, 21.868], [8.377, 8.714, 23.628], [8.379, 4.833, 22.155], [8.4, 9.835, 20.104], [10.13, 5.948, 21.864], [1.378, 1.023, 23.678], [1.372, 0.261, 18.191], [1.394, 9.798, 20.028], [2.314, 9.021, 17.736], [10.069, 3.431, 19.54], [3.129, 7.419, 23.255], [4.878, 1.023, 23.68], [2.954, 6.63, 17.901], [8.342, 7.317, 19.8], [10.128, 0.696, 21.868], [5.965, 10.07, 14.997], [4.937, 7.302, 19.35], [4.879, 6.273, 23.68], [4.807, 5.817, 17.771], [6.628, 8.669, 21.672], [10.128, 3.42, 21.674], [6.761, 10.062, 18.177], [6.596, 8.477, 19.486], [8.593, 0.629, 18.565], [6.63, 7.418, 23.255], [10.094, 7.039, 17.851], [0.296, 8.692, 15.669], [4.874, 3.464, 23.629], [8.375, 3.465, 23.63], [1.426, 4.112, 19.871], [6.629, 0.696, 21.868], [8.831, 1.144, 16.595], [8.381, 6.273, 23.68], [4.878, -0.417, 22.155], [0.892, 5.352, 15.837], [2.913, 1.456, 18.747], [3.128, 3.419, 21.67], [3.295, 3.325, 19.478], [6.612, 3.567, 19.608], [1.377, -0.417, 22.153], [4.85, 4.662, 20.023], [4.878, 4.833, 22.156], [4.878, 8.713, 23.628], [8.377, -0.416, 22.155], [6.628, 3.418, 21.672], [0.775, 9.174, 13.063], [2.976, 8.12, 19.506], [1.377, 8.714, 23.626], [8.44, 4.745, 19.977], [6.958, 7.376, 17.66], [3.129, 8.668, 21.671], [10.129, 2.169, 23.256], [1.578, 7.249, 16.526], [1.378, 4.834, 22.156], [1.377, 6.273, 23.68], [5.196, 2.17, 19.521], [9.156, 6.403, 12.687], [6.703, 4.693, 17.951], [2.686, 9.996, 14.547], [1.325, 7.208, 19.981], [5.004, 7.609, 14.117], [1.688, 8.16, 11.074], [2.779, 7.591, 15.082], [7.88, 9.098, 16.113], [9.176, 0.068, 12.035], [9.867, 0.404, 14.419], [2.756, 3.322, 15.271], [6.62, 3.858, 15.621], [5.667, 0.54, 10.998], [10.017, 9.716, 18.109], [5.073, 2.186, 14.58], [7.762, 2.132, 10.478]]}, "run_times": ["melt and quench of 2 cells with the learned potential PET-MAD, 64 runs (160 atoms): 2,636 to 7,212 s each on 4 vCPUs (AMD EPYC, Intel Xeon).", "r²SCAN relaxation, 127 runs (160 atoms): 93 to 1,221 s each on 16 vCPUs (AMD EPYC, Intel Xeon).", "HSE06 single point, 4 runs (160 atoms): 686 to 1,504 s each on 16 vCPUs (AMD EPYC, Intel Xeon)."]}